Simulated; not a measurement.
{"formula": "Be2(BO3)(OH)", "space_group": "Pbca", "property": "relaxed structure and ground state", "method": {"name": "PBE+D3", "program": "dft", "in_general": "The crystal is relaxed with density functional theory in a plane-wave PAW code, using PBE+D3, with spin. That is PBE, a GGA functional, with the D3(BJ) correction for dispersion forces. DFT starts from a learned potential's guess (PET-MAD or PET-OMat) where that lies near the starting structure, and from the starting structure too where the guess goes far. A few collinear magnetic orders are tried wherever a moment survives, and the relaxation keeps the starting symmetry unless such an order lowers it. All this is at 0 K, for perfectly ordered crystals, without zero-point energy, spin–orbit coupling or a Hubbard U."}, "structure": {"cell": {"a": 4.442, "b": 9.778, "c": 12.093}, "sites": [["Be", "8c", 0.2226, 0.2347, 0.0684], ["Be", "8c", 0.2396, -0.0016, 0.1889], ["H", "8c", 0.0369, 0.1882, 0.7257], ["B", "8c", 0.2264, 0.1035, 0.3942], ["O", "8c", 0.0831, 0.597, 0.1014], ["O", "8c", 0.1177, 0.6864, 0.4663], ["O", "8c", 0.1186, 0.5338, 0.3132], ["O", "8c", 0.2075, 0.1656, 0.6769]], "relaxed_in": "PBE+D3", "starting_structure": "a calculated one from the Materials Project", "before_relaxation": {"space_group": "Pbca", "cell": {"a": 4.431, "b": 9.731, "c": 12.124}, "sites": [["Be", "8c", 0.222, 0.2354, 0.068], ["Be", "8c", 0.2397, 0.0004, 0.1893], ["H", "8c", 0.0369, 0.1876, 0.7247], ["B", "8c", 0.2262, 0.1046, 0.3938], ["O", "8c", 0.0829, 0.5985, 0.1021], ["O", "8c", 0.118, 0.6865, 0.4662], ["O", "8c", 0.1188, 0.5357, 0.3127], ["O", "8c", 0.2042, 0.1638, 0.6757]]}}, "values": {"volume_Å3_per_atom": 8.21, "density_g_per_cm3": 2.37, "formation_energy_eV_per_atom": -2.363, "band_gap_eV": 6.04, "least_direct_gap_eV": 6.04, "magnetic_order": "none"}, "notes_on_the_results": {"notes": ["Relaxed Be₂(BO₃)(OH): space group Pbca, 64 atoms in the primitive cell, 8.21 Å³ per atom, 2.37 g/cm³", "Neighbours: Be1 and Be2 have 4 O at 1.62 to 1.67 Å [BeO₄ tetrahedron, angles 103 to 117°]. H has 1 O at 0.99 Å, and faces 1 O at 1.89 Å (O–H···O 160°). B has 3 O at 1.38 Å. O1, O2 and O3 have 1 B at 1.38 Å and 2 Be at 1.62 to 1.67 Å. O4 has 1 H at 0.99 Å and 2 Be at 1.63 and 1.64 Å (Be–O–Be 131°). The shortest Be–Be distance is 2.67 Å.", "Formation energy: −2.363 eV per atom, from hcp Be (space group P6_3/mmc), H₂ molecules, α-rhombohedral B (space group R-3m) and O₂ molecules.", "Magnetism: no moments survive from a start with parallel spins.", "Band gap (PBE+D3): 6.04 eV, direct, at Γ."]}, "run_times": {"this_calculation": ["The learned potential PET-MAD, first guess at the structure, which DFT may not use (64 atoms): 17 s on 4 vCPUs (AMD EPYC).", "PBE+D3 single point, 2 runs (64 atoms): 11 s (20 k-points, spin-polarised) and 11 s (84 k-points) on 16 vCPUs (AMD EPYC).", "PBE+D3 relaxation (64 atoms, 20 k-points, 6 steps): 6 s on 16 vCPUs (AMD EPYC).", "PBE+D3 single point with band energies (64 atoms, 20 k-points, bands at 54 k-points): 13 s on 16 vCPUs (AMD EPYC).", "PBE+D3 single point with band energies (64 atoms, 20 k-points, bands at 4 k-points): 42 s on 4 vCPUs (AMD EPYC).", "s-dftd3, D3 dispersion energies at several volumes (64 atoms): 2 s on 4 vCPUs (AMD EPYC).", "Together these used 15 vCPU-minutes."]}}